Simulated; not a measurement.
{"formula": "Rb3KNp2Te6", "space_group": "C2/m", "property": "band gap", "method": {"name": "HSE06, without phonons or spin–orbit coupling", "program": "dft", "known_error": "We have no test on such magnets, and in our tests on four magnetic dioxides of actinides HSE06 missed the measured gap by 0.3 eV on average."}, "notes": ["Whether the gap is direct is judged in the zone of the magnetic cell, which is twice as large as the crystal's primitive cell and folds its bands.", "Spin–orbit coupling, which is left out, splits a partly filled f shell, and may change this gap markedly.", "The remaining notes are on the crystal's structure and ground state.", "A partly filled 5f shell has several states in r²SCAN, and a calculation can end in one that is up to 0.1 eV per atom above the lowest, with another gap and another ranking of the magnetic orders.", "The ground state's moments on neptunium are the spins alone, without the orbital moments that spin–orbit coupling brings. The real moments on neptunium, and their order, may be quite different, or they may vanish.", "r²SCAN+rVV10 can choose the wrong magnetic order, or give one to a crystal that really has none."], "caution": "The crystal's structure or ground state is in some doubt; see the notes after the results.", "values": {"band_gap_eV": 1.03, "gap_type": "indirect, but nearly direct", "least_direct_gap_eV": 1.04, "band_gap_with_spin_orbit_eV": null}, "structure": {"cell": {"a": 21.335, "b": 4.616, "c": 10.088, "beta": 106.91}, "sites": [["Rb", "2a", 0, 0, 0], ["Rb", "4i", 0.3461, 0, 0.6654], ["K", "2c", 0, 0, 0.5], ["Np", "4i", 0.3314, 0, 0.1668], ["Te", "4i", 0.1731, 0, 0.633], ["Te", "4i", 0.1785, 0, 0.0531], ["Te", "4i", 0.4741, 0, 0.2403]], "relaxed_in": "r²SCAN+rVV10", "starting_structure": "a calculated one from the Alexandria database"}, "ground_state": {"method": "r²SCAN+rVV10", "program": "dft", "energy_above_hull_meV_per_atom": 58, "band_gap_eV": 0.52, "band_gap_with_spin_orbit_eV": 0.38, "magnetic_order": "antiferromagnetic"}, "notes_on_the_results": {"notes": ["HSE06 with spin–orbit coupling isn't set up here for magnets. The change that the coupling makes in r²SCAN+rVV10 would leave a gap of 0.89 eV, but what it does to this partly filled shell there needn't hold in HSE06.", "The remaining notes are on the crystal's structure and ground state.", "Against the structure on which the magnetic orders were first compared, the lowest one's relaxation strains the crystal by up to 1.4%.", "The ground state's band edges weren't searched for again with spin–orbit coupling, so its gap with that may be too wide."]}, "run_times": {"this_property": ["HSE06 single point with band energies, with its SCF unconverged, 2 runs (24 atoms, 6 k-points, bands at 6 k-points, spin-polarised): 2.5 to 6.1 min each on 32 vCPUs (Intel Xeon).", "PBEsol+U single point, with its SCF unconverged (24 atoms, 4 k-points, spin-polarised): 3.6 min on 4 vCPUs (Intel Xeon).", "PBEsol+U single point (24 atoms, 4 k-points, spin-polarised): 4.0 min on 16 vCPUs (Intel Xeon).", "PBEsol+U single point (24 atoms, 4 k-points, spin-polarised): 60 s on 4 vCPUs (Intel Xeon).", "PBEsol+U search for the lowest filling of the orbitals (24 atoms, 4 k-points, spin-polarised, light settings): 4.5 min on 16 vCPUs (Intel Xeon).", "HSE06 single point with band energies (24 atoms, 6 k-points, bands at 6 k-points, spin-polarised): 56 min on 32 vCPUs (Intel Xeon).", "Together these used 37 vCPU-hours."]}}